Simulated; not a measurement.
{"formula": "Cr2MoO6", "space_group": "P4_2/mnm", "property": "electronic permittivity and Born charges", "method": {"name": "HSE06 perturbation theory, with the ions held, on the structure from r²SCAN+U (U = 1 eV on Cr and 2.7 eV on Mo), in its magnetic order", "program": "dft", "known_error": "In our tests of HSE06 on 15 magnetic insulators, beside four in which it gave no value or didn't finish, the electronic permittivity was typically 6% from the measured one, and no crystal's mean error was much over 10%, except in two compounds of Eu, whose values were 20 and 51% too high."}, "notes": ["The indices and the reflectance, at normal incidence, hold well below the gap and above the vibrations, and the polarisability is by Clausius and Mossotti's relation. A single permittivity is a mean over directions, and the single index and the reflectance follow from the mean electronic permittivity. The principal indices are listed lowest first, and the birefringence is their spread.", "Tensors have x along a and y in the plane of a and b, and a Born tensor is that of the atom at its site's listed position, with a row for each direction of the field. An element's sites are numbered in the structure's order.", "The structure's stability wasn't tested in HSE06.", "The remaining notes are on the crystal's structure and ground state.", "In our tests on oxides, the gap in r²SCAN with a U missed measured ones by 0.5 eV on average, and was about as often too wide as too narrow.", "r²SCAN+U can choose the wrong magnetic order, or give one to a crystal that really has none."], "caution": "Some of these results are doubtful; see the notes after them.", "values": {"electronic_permittivity": 6.5, "refractive_index": 2.55, "principal_refractive_indices": [2.497, 2.497, 2.653], "birefringence": 0.156, "reflectance_below_the_gap": 0.191, "electronic_polarisability_Å3_per_formula_unit": 14.4, "electronic_permittivity_tensor": [[6.24, 0, 0], [0, 6.24, 0], [0, 0, 7.04]], "born_charges_e": [{"site": "Cr", "mean": 3.7, "tensor": [[3.47, 0.65, 0], [0.65, 3.47, 0], [0, 0, 4.16]]}, {"site": "Mo", "mean": 8.57, "tensor": [[8.13, 0.92, 0], [0.92, 8.13, 0], [0, 0, 9.45]]}, {"site": "O1", "mean": -2.73, "tensor": [[-2.99, -1.92, 0], [-1.92, -2.99, 0], [0, 0, -2.2]]}, {"site": "O2", "mean": -2.63, "tensor": [[-2.27, -1.2, -0.76], [-1.2, -2.27, -0.76], [-0.44, -0.44, -3.35]]}]}, "structure": {"cell": {"a": 4.582, "c": 8.852}, "sites": [["Cr", "4e", 0, 0, 0.3351], ["Mo", "2a", 0, 0, 0], ["O", "4f", 0.3001, 0.3001, 0], ["O", "8j", 0.3045, 0.3045, 0.3397]], "relaxed_in": "r²SCAN+U (U = 1 eV on Cr and 2.7 eV on Mo)", "starting_structure": "a guess, made by putting other elements into another crystal's structure, and relaxing or resizing it with learned potentials"}, "ground_state": {"method": "r²SCAN+U", "program": "dft", "energy_above_hull_meV_per_atom": 12, "magnetic_order": "antiferromagnetic"}, "notes_on_the_results": {"notes": ["Where the gap without exact exchange is narrow or closed, as it is here, HSE06's electronic permittivity can be far off."]}, "run_times": {"this_property": ["HSE06 single point (18 atoms, 75 k-points, spin-polarised): 50 s on 16 vCPUs (AMD EPYC).", "HSE06 DFPT permittivity and Born charges with their ground state (18 atoms, 75 k-points, further k-points of its own for the field's response, spin-polarised): 4.3 min on 32 vCPUs (AMD EPYC).", "Together these used 2.5 vCPU-hours."]}}